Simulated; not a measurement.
{"formula": "GdCuAs2", "space_group": "P4/nmm", "property": "surface energy and work function", "of": {"face": "(0 0 1)", "termination": "half a plane of As, with Gd at 2.36 Å beneath it as cut"}, "method": {"name": "r²SCAN on a slab", "program": "dft", "known_error": "In our r²SCAN tests on four faces of Fe and Ni, work functions were 0.25 to 1.0 eV too low, and Fe's mean surface energy matched measurement; other magnets' are untested."}, "notes": ["The slab was started in the crystal's magnetic order, and no other was tried at the face.", "The surface stress is rough: in our test on one face of a metal, it went from 0.8 to 1.9 N/m with the mesh and the thickness.", "The moments are sizes, for each element's outermost atoms, however deep those lie. Each is within a sphere whose radius is about 0.4 of its atom's shortest bond, so a change in that bond at the face changes the value by that alone.", "The cut leaves half of one plane on each side, and a face that ends in a whole plane can have very different values.", "The cut breaks 26.2 Gd–As (3.07 Å) and 13.1 As–As (2.76 Å) bonds per nm², for the two new faces together.", "The slab is bare and stoichiometric. A learned potential (PET-OMat, with Tb for Gd) chose its cut and starting positions, from which r²SCAN relaxed it. A reconstruction may have been missed, and no other thickness was tried.", "The remaining notes are on the crystal's structure and ground state.", "r²SCAN can choose the wrong magnetic order in a metal."], "structure": {"origin_choice": 2, "cell": {"a": 3.904, "c": 9.984}, "sites": [["Gd", "2c", 0.25, 0.25, 0.2632], ["Cu", "2a", 0.75, 0.25, 0], ["As", "2b", 0.75, 0.25, 0.5], ["As", "2c", 0.25, 0.25, 0.8455]], "relaxed_in": "r²SCAN", "starting_structure": "a calculated one from the Materials Project", "slab": {"atoms": 32, "thickness_A": 20.0, "surface_cell": {"a": 3.9, "b": 7.81, "gamma": 90.0}}}, "values": {"surface_energy_J_per_m2": 1.08, "work_function_eV": 5.11, "tensile_surface_stress_averaged_over_directions_N_per_m": -0.2, "outer_atoms_move_out_from_slab_middle_A": {"As": {"least": -0.23, "greatest": 0.1}}, "moment_within_spheres_of_topmost_atoms_μB": {"Gd": 7.03}, "their_moment_within_spheres_in_the_crystal_μB": {"Gd": 7.04}}, "ground_state": {"method": "r²SCAN", "program": "dft", "energy_above_hull_meV_per_atom": 0, "magnetic_order": "antiferromagnetic"}, "notes_on_the_results": {"notes": ["Another cut of this face gives 1.42 J/m², as the mean of its two sides."]}, "run_times": {"this_property": ["The learned potential PET-OMat, first guess at the structure, which DFT may not use (16 atoms): 9 s on 4 vCPUs (AMD EPYC).", "The learned potential PET-OMat, screening and relaxations of candidate slabs, 3 runs (at most 96 atoms): from 40 s (1 face) to 2.8 min (12 faces) on 16 vCPUs (Intel Xeon), summing to 4.4 min.", "r²SCAN relaxation in a fixed cell, 4 runs (spin-polarised, cell with vacuum): from 2.6 min (48 atoms, 20 k-points, 7 steps) to 3.4 min (64 atoms, 20 k-points, 5 steps) on 16 vCPUs (AMD EPYC), summing to 12 min.", "r²SCAN single point, 8 runs (spin-polarised): from 53 s (16 atoms, 714 k-points) to 6.5 min (16 atoms, 924 k-points) on 16 vCPUs (AMD EPYC), summing to 23 min.", "Together these used 11 vCPU-hours.", "These runs were for 4 cuts of its faces together."]}}